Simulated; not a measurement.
{"formula": "K2VO(P2O7)", "space_group": "P4bm", "property": "Bader charges", "method": {"name": "r²SCAN+U (U = 1 eV on V), with Bader's analysis of the density", "program": "our DFT code", "known_error": "In our tests on over 100 crystals, our DFT code's and VASP's mean charges of an element differed by 0.01 e in the median, and by about 0.3 e at most, in perchlorates, where our DFT code's match a calculation with all the electrons."}, "notes": ["Sites are numbered by element in the order of the structure's list, and are given only where an element's atoms differ by 0.05 e or more.", "A Bader charge is not an oxidation state: in a salt it's usually smaller, and in an alloy it also counts how the atoms share the space.", "Our own script averages the atoms' charges, and gives any maximum of the density on a bond between two like atoms of a non-metal or metalloid to those atoms.", "The remaining notes are on the crystal's structure and ground state.", "r²SCAN+U can choose the wrong magnetic order, or give one to a crystal that really has none.", "A U can give moments to a compound with one d electron that really has none, as it does the metal SrVO₃, and VO₂, whose ions really pair."], "values": {"mean_charges_e": {"K": 0.89, "V": 2.16, "P": 3.87, "O": -1.46}, "charges_of_unlike_sites_e": {"O1": -0.86, "O2": -1.62, "O3": -1.56, "O4": -1.52}, "mean_basin_volumes_Å3": {"K": 19.4, "V": 8.2, "P": 3.0, "O": 16.6}}, "structure": {"cell": {"a": 8.323, "c": 5.365}, "sites": [["K", "4c", 0.1716, 0.6716, 0], ["V", "2a", 0, 0, 0.473], ["P", "4c", 0.3717, 0.8717, 0.4839], ["O", "2a", 0, 0, 0.7693], ["O", "2b", 0.5, 0, 0.3721], ["O", "4c", 0.3738, 0.8738, 0.7611], ["O", "8d", 0.0757, 0.2138, 0.3619]], "relaxed_in": "r²SCAN+U (U = 1 eV on V)", "starting_structure": "a measured one from the Crystallography Open Database"}, "ground_state": {"method": "r²SCAN+U", "program": "our DFT code", "energy_above_hull_meV_per_atom": 2, "magnetic_order": "antiferromagnetic"}, "run_times": {"this_property": ["Our DFT code, r²SCAN+U single point with Bader charges (26 atoms, 175 k-points, spin-polarised): 62 s on 16 vCPUs (AMD EPYC)."]}}